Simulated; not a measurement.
{"formula": "ZnIBr2", "space_group": "P1", "property": "spin–orbit splittings at the band edges", "method": {"name": "r²SCAN with spin–orbit coupling", "program": "dft", "known_error": "In our tests on 11 semiconductors with no atom heavier than tellurium, r²SCAN's split-off energies were typically 5% under the measured ones (in Carrier and Wei, arXiv:cond-mat/0403409), while its gaps are usually too narrow, and its spin splittings have had only one test against measurement (Sakano et al., arXiv:1205.3005)."}, "notes": ["The bands, and so the gap, were made self-consistent with spin–orbit coupling, with no atom moved.", "Coordinates of k are in the reciprocal axes of the conventional cell.", "The remaining notes are on the crystal's structure and ground state.", "The gap of a halide in r²SCAN+rVV10 is typically 25 to 35% too narrow, by our tests.", "With spin–orbit coupling a gap in r²SCAN+rVV10 is usually too narrow, so it needn't be nearer the real one than the gap without."], "structure": {"cell": {"a": 5.946, "b": 6.401, "c": 8.606, "alpha": 92.93, "beta": 69.58, "gamma": 62.53}, "sites": [["Zn", "1a", 0, 0, 0], ["Zn", "1a", 0.1963, 0.4317, 0.1709], ["I", "1a", 0.205, 0.6265, 0.4422], ["I", "1a", 0.3197, 0.2284, 0.5952], ["Br", "1a", 0.0454, 0.1455, 0.2479], ["Br", "1a", 0.4361, 0.8344, 0.7556], ["Br", "1a", 0.6357, 0.2888, 0.9289], ["Br", "1a", 0.8464, 0.7179, 0.0887]], "relaxed_in": "r²SCAN+rVV10", "starting_structure": "a calculated one from the Alexandria database"}, "values": {"r²SCAN_gap_without_the_coupling_eV": 2.16, "r²SCAN_gap_with_the_coupling_eV": 1.96, "valence_top_at": "near k = (0.06, −0.46, 0.52)", "conduction_bottom_at": "zone-boundary point k = (0, 0.5, 0)", "valence_spin_splitting_meV": 5, "valence_spin_splitting_coefficient_α_eV_Å": 0.09, "conduction_spin_splitting_meV": 0, "conduction_spin_splitting_coefficient_α_eV_Å": 0.05}, "ground_state": {"method": "r²SCAN+rVV10", "program": "dft", "energy_above_hull_meV_per_atom": 34, "magnetic_order": "none"}, "notes_on_the_results": {"notes": ["Without the coupling, neither edge is a threefold level that lies clear of the other bands, so no split-off energy is given.", "Spins at the valence edge: the band's two branches lie 5.2 meV apart. The edge lies 0.067 Å⁻¹ from the zone-boundary point k = (0, 0.5, −0.5), where time reversal makes them meet, and under 1 meV higher than the band there. Near that point they part by 2αk, with a linear coefficient α of 0.09 eV Å roughly along [1 1 −3], under 0.05 roughly along [0 3 1], and next to nothing at right angles to both. The edge was found in a direction in which α is under 0.05 eV Å. The spins keep mostly to one axis, roughly along [1 −3 1]. Their component along it makes up 96% of their squared length, with each direction of k weighted by its splitting squared. But the spin–orbit field that splits the branches keeps less to one axis than the spins do, since they follow it more fully along some axes than along others. The field's share, which is the largest α² over the sum of α² along α's three principal axes, is 73%, and counts as the overall share. Rashba's pattern makes up 17% of the spins' squared length, with the same weights.", "Spins at the conduction edge: the band's two branches lie within 1 meV of each other. Near the zone-boundary point k = (0, 0.5, 0) they part by 2αk, with a linear coefficient α of 0.05 eV Å roughly along [3 −2 0], under 0.05 roughly along [1 3 1], and next to nothing at right angles to both. The spins mix Rashba's pattern with Dresselhaus's. Their component along any one axis makes up at most 79% of their squared length, with each direction of k weighted by its splitting squared. Rashba's pattern makes up 66% of the spins' squared length, with the same weights."]}, "run_times": {"this_property": ["r²SCAN single point (8 atoms, 48 k-points): 17 s on 4 vCPUs (Intel Xeon).", "r²SCAN single point (8 atoms, 168 k-points): 26 s on 16 vCPUs (Intel Xeon).", "r²SCAN single point with band energies (8 atoms, 48 k-points, bands at 146 k-points): 8 s on 16 vCPUs (Intel Xeon).", "r²SCAN single point with band energies, 2 runs (8 atoms, 48 k-points): 27 s (bands at 15 k-points) and 36 s (bands at 74 k-points) on 4 vCPUs (Intel Xeon).", "r²SCAN+SOC single point with band energies (8 atoms, 48 k-points, with a search for the band edges over many further k-points): 41 s on 16 vCPUs (Intel Xeon).", "Together these used 25 vCPU-minutes."]}}